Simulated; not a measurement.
{"formula": "YBiCu2O2S2", "space_group": "P4mm", "property": "surface energy and band edges", "of": {"face": "(1 0 1)", "terminations": ["Y, with CuO at 0.52 Å beneath it as cut", "Bi, with CuO at 0.48 Å beneath it as cut"]}, "method": {"name": "r²SCAN on a slab, with HSE06 for the band edges that are marked so", "program": "dft", "known_error": "We haven't tested such a face's values against measurement."}, "notes": ["The cut breaks 5.6 Cu–S (2.36 to 2.42 Å), 5.6 Y–S (3.07 Å), 2.8 Bi–O (2.27 Å) and 2.8 Y–O (2.26 Å) bonds per nm², besides 5.6 Bi–S (3.23 Å) and 5.6 Cu–Cu (2.71 Å) contacts, for the two new faces together.", "The slab's two sides differ, so its energy and stress are their means, and any pair of numbers is in the order of the terminations.", "The slab is bare and stoichiometric. A learned potential (PET-OMat) chose its cut and starting positions, from which r²SCAN relaxed it, with its middle held. A reconstruction may have been missed.", "The remaining notes are on the crystal's structure and ground state.", "r²SCAN binds monovalent Cu in oxides too weakly against divalent Cu and the metal, by about 0.1 eV for each Cu atom in our test against measurement. So it makes Cu₂O unstable against CuO and Cu, though the real one is stable.", "r²SCAN puts Cu's and Ag's filled d levels too high, so such a compound's gap is typically 0.6 to 1.1 eV too narrow, and can close.", "With spin–orbit coupling a gap in r²SCAN is usually too narrow, so it needn't be nearer the real one than the gap without."], "caution": "Some of these results are doubtful; see the notes after them.", "structure": {"cell": {"a": 3.826, "c": 8.506}, "sites": [["Y", "1a", 0, 0, 0], ["Bi", "1b", 0.5, 0.5, 0.285], ["Cu", "2c", 0.5, 0, 0.6555], ["O", "2c", 0.5, 0, 0.1411], ["S", "1a", 0, 0, 0.4923], ["S", "1b", 0.5, 0.5, 0.8301]], "relaxed_in": "r²SCAN", "starting_structure": "a calculated one from the Open Quantum Materials Database", "slab": {"atoms": 40, "thickness_A": 17.4, "surface_cell": {"a": 3.83, "b": 9.33, "gamma": 90.0}}}, "values": {"mean_surface_energy_J_per_m2": 0.83, "ionisation_energy_eV": null, "electron_affinity_eV": null, "mean_tensile_surface_stress_averaged_over_directions_N_per_m": 0.7, "outer_atoms_move_out_from_slab_middle_A": [{"Y": -0.2}, {"Bi": -0.06}]}, "ground_state": {"method": "r²SCAN", "program": "dft", "energy_above_hull_meV_per_atom": 25, "magnetic_order": "none"}, "notes_on_the_results": {"notes": ["Once relaxed, the slab seems to have an electric field inside, which tilts its levels from one face to the other. So its levels are unreliable, and aren't given as values.", "The values leave out spin–orbit coupling, which takes the crystal's gap from 1.10 to 0.84 eV, and can move both band edges.", "Another cut of this face, which the learned potential puts about as low or lower, wasn't calculated to the end or failed a check."]}, "run_times": {"this_property": ["The learned potential PET-OMat, first guess at the structure, which DFT may not use (8 atoms): 11 s on 4 vCPUs (AMD EPYC).", "The learned potential PET-OMat, screening and relaxations of candidate slabs, 5 runs (at most 128 atoms): from 33 s (1 face) to 6.3 min (13 faces) on 16 vCPUs, summing to 11 min.", "r²SCAN single point, 24 runs: from 19 s (16 atoms, 800 k-points) to 8.5 min (64 atoms, 60 k-points, cell with vacuum) on 16 vCPUs (Intel Xeon), summing to 47 min.", "r²SCAN single point, 16 runs: from 11 s (8 atoms, 126 k-points) to 2.3 min (8 atoms, 1,725 k-points) on 4 vCPUs (Intel Xeon), summing to 13 min.", "r²SCAN relaxation in a fixed cell, 9 runs (cell with vacuum): from 13 s (24 atoms, 10 k-points, 5 steps) to 11 min (128 atoms, 6 k-points, 12 steps) on 16 vCPUs (Intel Xeon), summing to 23 min.", "r²SCAN single point with band energies, 4 runs (cell with vacuum): from 1.9 min (40 atoms, 32 k-points, bands at 26 k-points) to 9.6 min (128 atoms, 8 k-points, bands at 14 k-points) on 16 vCPUs (Intel Xeon), summing to 21 min.", "r²SCAN single point with band energies, 2 runs (8 atoms, bands at 1 k-point): 10 s (128 k-points) and 10 s (64 k-points) on 4 vCPUs (Intel Xeon).", "HSE06 single point with band energies (8 atoms, 128 k-points, bands at 1 k-point): 19 s on 16 vCPUs (AMD EPYC).", "HSE06 single point, 3 runs (cell with vacuum): from 58 s (24 atoms, 10 k-points) to 9.7 min (40 atoms, 12 k-points) on 16 vCPUs (Intel Xeon), summing to 12 min.", "Together these used 31 vCPU-hours.", "These runs were for 8 cuts of its faces together."]}}